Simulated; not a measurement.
{"formula": "Ti8Al3", "space_group": "C2/m", "property": "magnetic ground state among collinear orders", "method": {"name": "r²SCAN", "program": "dft", "known_error": "On metals with no moment on V to Ni or in an f shell in our tests, it told rightly whether a magnet has a net moment or is an antiferromagnet in 4 of 7, gave moments to 7 of 18 that have no magnetic order, and made weak magnets' moments several times too large. Its competing phases and elements may have used any of our builds. Put on one zero, their energies agreed within 0.13 meV per atom in nine of ten, but about one magnetic run in fifty ended in another state."}, "notes": ["The moments are spins alone, and a site's is that within a sphere whose radius is about 0.4 of its atom's shortest bond.", "A label such as Ti1 counts that element's sites, in the structure's order."], "caution": "Some of these results are doubtful; see the notes after them.", "values": {"magnetic_order": "antiferromagnetic", "kind_of_order_is_decided_in_this_method": true, "net_moment_μB_per_formula_unit": 0.0, "site_moments_μB": {"Ti1": [0.53, -0.53], "Ti2": [0.47, -0.47], "Ti3": [0.39, -0.39], "Ti4": [0.63, -0.63]}, "list_of_orders": [{"order": "the ground state's order (spins opposed in half of the Ti2–Ti2 pairs at 2.78 Å, half of the Ti1–Ti2 pairs at 2.79 Å, half of the Ti1–Ti3 pairs at 2.82 Å, all of the Ti1–Ti4 pairs at 2.88 Å, half at 2.90 Å and half of the Ti1–Ti1 pairs at 4.98 Å)", "energy_meV_per_magnetic_atom": -8.2}, {"order": "spins opposed in none of the Ti2–Ti2 pairs at 2.78 Å, all of the Ti1–Ti2 pairs at 2.79 Å, none of the Ti1–Ti3 pairs at 2.82 Å, none of the Ti1–Ti4 pairs at 2.88 Å, all at 2.90 Å and all of the Ti1–Ti1 pairs at 4.98 Å", "energy_meV_per_magnetic_atom": -6.1}, {"order": "spins opposed in all of the Ti2–Ti2 pairs at 2.78 Å, none of the Ti1–Ti2 pairs at 2.79 Å, all of the Ti1–Ti4 pairs at 2.88 Å, all at 2.90 Å and all of the Ti1–Ti1 pairs at 4.98 Å (0.4 μB on only 3/4 of the Ti)", "energy_meV_per_magnetic_atom": -4.0}, {"order": "spins opposed in none of the Ti2–Ti2 pairs at 2.78 Å, none of the Ti1–Ti2 pairs at 2.79 Å, all of the Ti1–Ti4 pairs at 2.88 Å, all at 2.90 Å and none of the Ti1–Ti1 pairs at 4.98 Å (0.3 μB on only 3/4 of the Ti)", "energy_meV_per_magnetic_atom": 0}]}, "structure": {"cell": {"a": 9.422, "b": 3.902, "c": 10.308, "beta": 103.64}, "sites": [["Ti", "4i", 0.1871, 0, 0.2712], ["Ti", "4i", 0.272, 0, 0.9107], ["Ti", "4i", 0.3617, 0, 0.5466], ["Ti", "4i", 0.457, 0, 0.1834], ["Al", "2a", 0, 0, 0], ["Al", "4i", 0.0903, 0, 0.6348]], "relaxed_in": "r²SCAN", "starting_structure": "a calculated one from the Alexandria database"}, "ground_state": {"method": "r²SCAN", "program": "dft", "energy_above_hull_meV_per_atom": 34}, "notes_on_the_results": {"notes": ["By their coarse meshes of k-points, the list's energies can be several meV off.", "Spins are opposed in half of the Ti2–Ti2 pairs at 2.78 Å and in half of the Ti1–Ti2 pairs at 2.79 Å. DFT often gives a metal weak moments that the real one lacks, so this one's may not be real.", "This is the lowest state found from 40 collinear starts. The list's distances and energies, per Ti, are from rougher runs with fewer k-points, on the structure relaxed from parallel spins. With the two compared states relaxed and with the full k-points, this state lies 9.3 meV per Ti below the state that parallel spins led to. Some spins of a parallel start turned over by themselves, so there is no relaxed parallel state to compare with. The list leaves out further states, from −3.1 up.", "In its magnetic order, a distortion strains the crystal by up to 0.3% and shifts atoms by up to 0.01 Å, which is averaged out in the structure that is given."]}}